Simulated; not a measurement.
{"fragment": "AlH3(N(CH3)3)", "formula": "AlC3H12N", "covered_by": "dmbd*, 3 in the cell, or 1.9 a nm²", "abbreviations": {"dmbd": "2,3-dimethylbutadiene, C6H10"}, "face": "RuAl(100)", "about": "Part of a network of reactions for the thermal atomic layer deposition of RuAl on itself. The slab was cut from the crystal at rev-vdW-DF2's lattice (a = 2.993 Å), and is 8.8 Å thick, with its lowest 57% of atoms held and Al outermost. In rev-vdW-DF2 it had the lowest surface energy of 8 endings of 5 low-index faces that aren't polar, each in its smallest cell, at chemical potentials midway between those of the film's equilibria with its two neighbouring solids. In rev-vdW-DF2's tests of this slab with Cl, CO and an adatom, a finer k-mesh than the energies' moved an energy of adsorption by up to 0.02 eV (0.9%), a wider cell (where the site was the same) by 0.02 eV (0.9%), and more held layers by 0.02 eV (1.2%), where the percentages are of those energies' mean size.", "method": "Plane-wave PAW DFT in our DFT code. rev-vdW-DF2 made the structures and vibrations, from starts that learned potentials proposed, and r²SCAN+rVV10, optB88-vdW and RPBE are single points on those structures. optB88-vdW is close kin to rev-vdW-DF2, so their agreement shows little. RPBE has no dispersion, so it binds large fragments too weakly, to the slab and to each other. A star marks what is adsorbed. Energies are electronic, with no zero-point energy unless they say so. PET-MAD ran with D3 dispersion. The slab is Al72Ru54, with its lowest 72 atoms held, in a cell of 1.61 nm² by 27.5 Å, with a dipole correction. Its k-mesh is 2×2 shifted for structures and 3×3 for energies, which are extrapolated from a Gaussian smearing of 0.2 eV. Each energy had a search for lower electronic states. rev-vdW-DF2's also tested for a magnet, and the other methods have spin only where it found one. In a bond or a structure the slab's atoms are marked (s) and the layer's (l), and z is from the slab's highest atom under the layer alone. Atoms count as bonded within 1.22 times the sum of their covalent radii plus 0.1 Å, and hollows of different stacking aren't told apart. Wavenumbers are with the slab held still, so by the reduced mass the stretch of a bond to one of its atoms is too low, by up to about half where that atom is much the lighter. The layer is held still too, so the stretch of a heavy atom's bond to one of its light atoms can be several times too low. The layer's copies are spectators, and whatever the equation names is added to them. Every structure has that same count, which stay whole on the slab but are arranged anew, and its energy is taken against the layer alone, as its own search arranged it, which needn't be the lowest way. What is added can squeeze the spectators into the rest of a small cell, which can cost more than on a wide face at this coverage. Only a metal atom that is added, bare or in a complex, may bond to spectators, and not if one of its ligands is their like. Any other bond to one counts as another species, and so as another step. Whether such a layer would form, or last at a process's temperature, isn't tested here.", "the_layer_alone_in_rev-vdW-DF2": {"copies_by_their_bonds": {"C to 1 Al (×3)": 2, "C to 1 Al (×2)": 1}}, "known_errors": ["Against 9 binding energies of H, O and small molecules on Ru, Rh and Ir, derived from measurements, the mean absolute error was 0.33 eV (29% of the mean size) in rev-vdW-DF2, 0.49 (43%) in r²SCAN+rVV10, 0.33 (29%) in optB88-vdW and 0.29 (25%) in RPBE. In rev-vdW-DF2, all of them were too strong. RPBE's error is mostly that of NH₃ and two alkanes, which it binds too weakly or not at all. In rev-vdW-DF2, 7 differences between them of over 0.2 eV (0.61 on average) were 25% off, and 100% had the right sign. So rev-vdW-DF2 missed our pass mark (0.2 eV and 25%, with differences under 50% off and 85% right in sign). Trends between faces are barely tested. No measured case had a halogen, a precursor or a large ligand, or was on Mo or a compound.", "In all 26 whole reactions that were checked against tabulated enthalpies (of metal halides, carbonyls and RuO₄), all four methods put the way from the gaseous precursor to the film too far uphill, by a mean 1.6 to 1.9 eV a molecule (47% to 57% of the mean size). Their spread doesn't show this error, and how it's shared among the steps is unknown.", "That check is of clean faces. Among spectators only two values were checked, water's binding among O on Ru and CO's barrier to burning among O on Rh (with 0.44 of a layer, against the measured 0.5), and the mean absolute error was 0.18 eV (20% of the mean size) in rev-vdW-DF2, 0.33 (37%) in r²SCAN+rVV10, 0.18 (21%) in optB88-vdW and 0.27 (30%) in RPBE. These are too few for a pass.", "A lower arrangement may exist. A fragment that is no step's reactant has seldom had such a start.", "Of 161 random states and tops on covered faces, a search twice as long from another seed found one lower by over 0.1 eV for 29 (18%), by 1.12 eV at most, and only a higher one for 25. It found one for 1 of the 2 that had none.", "In 14 random cases with no spin in the narrower cells, VASP's r²SCAN+rVV10 gave the saddles' heights over their two ends within 0.008 eV of this program's on average (1.0% of their mean size), and 0.04 eV at worst."], "search": "The learned potential PET-MAD relaxed 56 starts, and then 32 changes to the lowest. The starts brought the free molecule down onto the layer or into a hole in it, or took its poses from the clean face, so a lower form may lie behind a barrier. One more lay on top of the layer, with its bonds held until DFT took over. Another learned potential relaxed the lowest again. DFT relaxed 4 of the proposed structures.", "reaction": "AlH3(N(CH3)3)(g) → AlH3(N(CH3)3)*", "its_energy_eV": {"covered": {"rev-vdW-DF2": -2.04, "r²SCAN+rVV10": -2.23, "optB88-vdW": -2.12, "RPBE": -0.98, "range": "1.25 eV, 68% of their mean size (0.19 eV without RPBE)", "signs": "agree"}, "clean": {"rev-vdW-DF2": -2.11, "r²SCAN+rVV10": -2.33, "optB88-vdW": -2.07, "RPBE": -1.28}}, "rise_from_the_clean_face_eV": {"rev-vdW-DF2": 0.07, "r²SCAN+rVV10": 0.1, "optB88-vdW": -0.05, "RPBE": 0.3, "range": "0.35 eV, 269% of their mean size (0.15 eV without RPBE)", "signs": "differ"}, "entrance": "PET-MAD pressed the molecule through the layer onto the slab and lifted it off in several ways, and DFT relaxed only the highest point of the lowest one or two, with the height of its centre held and springs that keep its bonds from stretching far, which can raise it. A point whose layer then moved by over 0.8 Å is passed over, so the easiest way in may be lower. It lay 5.0 Å from the slab, and at -0.34 eV against the free molecule in rev-vdW-DF2. So no clear barrier over the gas was seen, but the potential may hide one further in. The layer moved by up to 0.3 Å in that relaxation, so a point further in may lie higher.", "in_rev-vdW-DF2": {"bonded": "Al to 4 Al and 1 Ru; H to 1 Al (×3)", "bonded_on_the_clean_face": "Al to 4 Al and 1 Ru; H to 1 Al (×3)", "bonds_to_the_slab_Å": {"Al1–Al(s)": [2.6, 2.68, 2.68, 2.85], "Al1–Ru(s)": [2.69], "H15–Al(s)": [1.75], "H16–Al(s)": [1.8], "H17–Al(s)": [1.75]}, "own_bonds_Å": {"Al1–N6": 2.1, "C2–N6": 1.49, "N6–C7": 1.49, "N6–C11": 1.49, "Al1–H15": 1.81, "Al1–H16": 1.72, "Al1–H17": 1.8}, "bader_charge_e": -0.58, "bader_charges_e": {"Al1": 1.94, "C2": 0.28, "N6": -1.12, "C7": 0.29, "C11": 0.28}, "work_function_eV": {"the_layer_alone": 3.53, "with_it": 3.05}, "wavenumbers_cm-1": "52 69 97 132 171 200 244 266 296 302 308 344 412 429 494 583 673 747 799 977 980 1034 1078 1079 1105 1132 1207 1208 1223 1227 1352 1365 1387 1390 1410 1419 1428 1429 1431 1443 1450 1457 2925 2927 2932 3006 3009 3017 3040 3059 3062", "to_the_nearest_spectators_Å": ["H13–H(l) 2.19", "H15–H(l) 2.24", "H16–H(l) 3.46"], "structure_Å": "Al1 0.00 0.00 1.33; C2 1.20 -1.43 3.65; H3 2.07 -0.77 3.55; H4 1.32 -2.27 2.94; H5 1.14 -1.82 4.68; N6 -0.03 -0.68 3.32; C7 -0.12 0.52 4.19; H8 -0.15 0.22 5.25; H9 0.75 1.17 4.01; H10 -1.03 1.09 3.94; C11 -1.21 -1.55 3.57; H12 -2.13 -0.97 3.43; H13 -1.21 -2.38 2.85; H14 -1.17 -1.95 4.60; H15 -1.80 0.03 1.51; H16 0.00 1.70 1.57; H17 1.79 0.01 1.52; Ru(s) 0.00 -0.14 -1.35; Al(s) 0.00 2.10 -0.19; Al(s) 2.21 -0.13 -0.18; Al(s) -2.21 -0.11 -0.18; Al(s) 0.01 -2.35 -0.28; H(l) -0.15 -4.28 2.63; H(l) -3.88 0.36 2.27; H(l) -2.07 4.27 2.62"}, "notes": ["Some of the clean face's values are from a cell of another width."], "run_times": ["a search for a fragment's layers with the learned potential PET-MAD (270 atoms): 7,916 s on 16 vCPUs (AMD EPYC).", "anneals by molecular dynamics, and relaxations with a learned potential, and not DFT (174 atoms): 69 s on one shared H100.", "relaxations with a learned potential, and not DFT, 2 runs (174 to 191 atoms): 2 s each on one shared H100.", "rev-vdW-DF2 relaxation of a slab in our DFT code, 8 runs (174 to 191 atoms): 307 to 738 s each on 16 vCPUs (AMD EPYC, Intel Xeon).", "rev-vdW-DF2 single point on a slab in our DFT code, with a search for lower electronic states, 6 runs (174 to 191 atoms): 55 to 664 s each on 16 vCPUs (AMD EPYC, Intel Xeon).", "a search for a fragment's poses with the learned potential PET-MAD (143 atoms): 1,242 s on 16 vCPUs (AMD EPYC).", "a search for a fragment's poses among spectators with the learned potential PET-MAD (191 atoms): 2,839 s on 16 vCPUs (AMD EPYC).", "r²SCAN+rVV10 single point on a slab in our DFT code, with a search for lower electronic states, 4 runs (174 to 191 atoms): 285 to 1,248 s each on 16 vCPUs (AMD EPYC, Intel Xeon).", "optB88-vdW single point on a slab in our DFT code, with a search for lower electronic states, 4 runs (174 to 191 atoms): 110 to 307 s each on 16 vCPUs (AMD EPYC, Intel Xeon).", "RPBE single point on a slab in our DFT code, with a search for lower electronic states, 4 runs (174 to 191 atoms): 84 to 276 s each on 16 vCPUs (AMD EPYC, Intel Xeon).", "rev-vdW-DF2 force constants of an adsorbate by finite differences in our DFT code, 3 runs (191 atoms): 1,354 to 3,091 s each on 16 vCPUs (AMD EPYC, Intel Xeon).", "rev-vdW-DF2 relaxation with a molecule's height held in our DFT code, with the learned potential PET-MAD choosing the steps, 2 runs (191 atoms): 170 to 305 s each on 16 vCPUs (AMD EPYC)."]}